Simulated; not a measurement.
{"reaction": "MgBr → Mg + Br", "what": "Loss of Br from magnesium monobromide as a radical, in the gas", "about": "Each species is calculated as one uncharged molecule in vacuum, in its lowest form found, whatever its form in a real solid, liquid or vapour. Molecules are chosen to fill series, and some have never been made.", "series": ["Loss of Br from MBr as a radical, in the gas", "Loss of X from MgX as a radical, in the gas"], "method": {"program": "The DFT code, in Gaussian basis sets, with all electrons and scalar relativity (X2C).", "structures": "Shapes, conformers and spins were searched with the learned potential OrbMol-v2. The lowest few of each spin were then relaxed in PBE0-D3(BJ), which also gave the harmonic vibrations. That used x2c-TZVPPall on C and H, and the energies' basis on other atoms.", "energies": "Single points on those structures, each with a search for lower electronic states, in x2c-TZVPPall (quadruple zeta from K on) with added diffuse functions, and with no counterpoise correction. Open shells are unrestricted, and so is a singlet where that lowers it. Each species has the spin that is lowest in ωB97M-V, which is the main method. ωB97M(2) is a double hybrid.", "CCSD(T)": "On restricted Hartree–Fock orbitals, in x2c-TZVPPall, plus MP2's change on going to x2c-QZVPPall with added diffuse functions. Hf to Hg instead have cc-pwCVTZ-PP and cc-pwCVQZ-PP, with core potentials. The valence is correlated, with any shells just under it, and the rest is frozen. It isn't extrapolated to a complete basis.", "thermal_terms": "An ideal gas at 1 bar, of rigid rotors with PBE0-D3(BJ)'s unscaled harmonic vibrations. The entropy of modes under about 100 cm⁻¹ is damped by Grimme's formula. Only one conformer counts, so entropies and free energies of floppy molecules are rough. All the methods share these terms, and the spin–orbit shift.", "charges_and_bond_orders": "Intrinsic charges and spin populations come from the DFT code's own form of intrinsic atomic orbitals, and bond orders are Wiberg–Mayer indices in similar orbitals.", "spin_orbit_coupling": "Only degenerate radicals' first-order lowering is counted, from their PBE0 orbitals, or for a free atom from the DFT code's built-in PBE atom."}, "check_against_measurements": "This reaction counts as unchecked, as the check had too few cases like it. On 36 measured main-group bond enthalpies (nearly all to H, halogens or alkyls, and none of them to Ga or In), ωB97M-V is off by a mean of 10 kJ/mol (3.1%), and passes the marks that were set beforehand.", "check_of_the_search": "Of 139 random reactions that were searched again, with 2.5 times the effort and other random starts, 0 of 263 species and 2 of 32 saddles came out over 4 kJ/mol lower. The largest fall in a barrier was 41 kJ/mol (13%). The reaction enthalpies moved by a mean of 0.1 kJ/mol (0.04%). That leaves out 1 whose repeat hadn't ended.", "products_less_reactants": {"enthalpy_at_298_K_kJ_per_mol": {"ωB97M-V": 233.5, "PBE0-D3(BJ)": 267.0, "r²SCAN-D4": 288.7, "ωB97M(2)": 255.4, "CCSD(T)": 249.6}, "agreement": "The 5 values agree on its sign. They span 55 kJ/mol, or 24% of ωB97M-V's.", "its_parts_kJ_per_mol": {"ωB97M-V electronic energy": 248.3, "spin–orbit shift": -15.4, "PBE0-D3(BJ) zero-point energy": -2.2, "heating to 298 K": 2.8}, "PBE0-D3(BJ)_entropy_at_298_K_J_per_mol_K": 79, "ωB97M-V_Gibbs_energy_at_1_bar_kJ_per_mol": {"298 K": 210, "500 K": 194, "700 K": 177}, "D3(BJ)_dispersion's_part_of_PBE0's_value_kJ_per_mol": 3.9}, "the_broken_bond_in_PBE0-D3(BJ)": {"ligand": "Br", "distances_Å": {"Mg–Br": 2.363}, "bond_order": 0.39, "relaxed_force_constant_N_per_m": 145, "ligand's_intrinsic_charge_e": -0.85, "ligand's_Bader_charge_e": -0.85, "electronic_energy_to_part_the_unrelaxed_fragments_kJ_per_mol": 280, "their_relaxation_afterwards_kJ_per_mol": {"the rest": 0, "the ligand": 0}}, "ceilings_on_the_rate": {"method": "A rough ceiling, as no path was searched: the equilibrium constant, times the rate at which the two products would rejoin if every collision of hard spheres 5 Å across did so, and at most kT/h. A barrier to rejoining, a change of spin or the need to line up makes the real rate lower, perhaps by powers of ten. It's the forward rate alone, in the high-pressure limit, so a small molecule at a reactor's pressure can be far slower, and a surface far faster. The rates aren't checked against measurements, and an error of 10 kJ/mol changes one 8-fold at 300 °C. The methods share their entropies, whose error can be tenfold too, and isn't in the spread.", "200 °C": {"log10_of_the_rate_per_s": {"ωB97M-V": -11.7, "PBE0-D3(BJ)": -15.4, "r²SCAN-D4": -17.8, "ωB97M(2)": -14.1, "CCSD(T)": -13.5}, "spread_across_methods_in_powers_of_ten": 6.1, "in_ωB97M-V": {"set_by": "the products' parting", "ΔH_kJ_per_mol": 234, "log10_of_the_prefactor_of_exp(−ΔH/RT)_per_s": 14.2}}, "300 °C": {"log10_of_the_rate_per_s": {"ωB97M-V": -7.2, "PBE0-D3(BJ)": -10.3, "r²SCAN-D4": -12.3, "ωB97M(2)": -9.2, "CCSD(T)": -8.7}, "spread_across_methods_in_powers_of_ten": 5.0, "in_ωB97M-V": {"set_by": "the products' parting", "ΔH_kJ_per_mol": 235, "log10_of_the_prefactor_of_exp(−ΔH/RT)_per_s": 14.2}}, "400 °C": {"log10_of_the_rate_per_s": {"ωB97M-V": -4.1, "PBE0-D3(BJ)": -6.7, "r²SCAN-D4": -8.4, "ωB97M(2)": -5.8, "CCSD(T)": -5.3}, "spread_across_methods_in_powers_of_ten": 4.3, "in_ωB97M-V": {"set_by": "the products' parting", "ΔH_kJ_per_mol": 235, "log10_of_the_prefactor_of_exp(−ΔH/RT)_per_s": 14.2}}}, "species": [{"species": "MgBr", "name": "magnesium monobromide", "formula": "BrMg", "spin": "doublet", "⟨S²⟩_in_ωB97M-V": 0.751, "starts_relaxed": {"by the learned potential": 8, "by DFT, until clearly higher": 1}, "in_PBE0-D3(BJ)": {"bonds_to_the_centre": [{"ligand": "Br", "count": 1, "distances_Å": {"Mg–Br": 2.363}, "bond_order": 0.39, "relaxed_force_constant_N_per_m": 145, "ligand's_intrinsic_charge_e": -0.85}], "centre's_charge_e": {"intrinsic": 0.85, "Bader": 0.85}, "centre's_intrinsic_spin_population": 0.85, "dipole_moment_D": 3.36, "highest_filled_level_eV": -5.75, "orbital_gap_eV": 2.86, "zero_point_energy_kJ_per_mol": 2.2, "entropy_at_298_K_J_per_mol_K": 245, "strongest_harmonic_infrared_bands_[cm⁻¹,km/mol]": [[363, 54]], "atoms_Å": "Mg 0.000 0.000 0.000; Br 0.041 0.828 2.212"}}, {"species": "Mg", "name": "magnesium atom", "formula": "Mg", "spin": "singlet", "spins_tried": ["singlet", "triplet"], "in_PBE0-D3(BJ)": {"dipole_moment_D": 0.0, "highest_filled_level_eV": -5.42, "orbital_gap_eV": 4.61, "zero_point_energy_kJ_per_mol": 0.0, "entropy_at_298_K_J_per_mol_K": 149, "atoms_Å": "Mg 0.000 0.000 0.000"}}, {"species": "Br", "name": "bromine atom", "formula": "Br", "smiles": "[Br]", "spin": "doublet", "⟨S²⟩_in_ωB97M-V": 0.752}], "run_times": ["search over shapes, conformers and spins, with the learned potential OrbMol-v2 (2 atoms): 10 s on 4 vCPUs (Intel Xeon).", "PBE0-D3(BJ) relaxations and vibrations, in the DFT code, 3 runs (1 to 2 atoms): 5 to 12 s each on 4 vCPUs (AMD EPYC, Intel Xeon).", "single points in four functionals, with PBE0's charges and bond orders, in the DFT code, 3 runs (1 to 2 atoms): 8 to 12 s each on 4 vCPUs (AMD EPYC, Intel Xeon).", "CCSD(T) in a triple-zeta basis, and MP2 in a quadruple-zeta one, in the DFT code, 3 runs (1 to 2 atoms): 4 to 10 s each on 4 vCPUs (AMD EPYC).", "PBE0-D3(BJ) single points of the two unrelaxed fragments, in the DFT code (1 atoms): 3 s on 4 vCPUs (AMD EPYC)."]}